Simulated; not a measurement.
{"formula": "CaYZn2", "space_group": "P4/mmm", "property": "Bader charges", "method": {"name": "r²SCAN, with Bader's analysis of the density", "program": "our DFT code", "known_error": "In our tests on over 100 crystals, our DFT code's and VASP's mean charges of an element differed by 0.01 e in the median, and by about 0.3 e at most, in perchlorates, where our DFT code's match a calculation with all the electrons."}, "notes": ["A Bader charge is not an oxidation state: in a salt it's usually smaller, and in an alloy it also counts how the atoms share the space.", "Our own script averages the atoms' charges, and gives any maximum of the density on a bond between two like atoms of a non-metal or metalloid to those atoms.", "Electrons between the atoms, as in an electride, count as an atom's unless the density has a maximum there."], "structure": {"cell": {"a": 5.106, "c": 3.565}, "sites": [["Ca", "1a", 0, 0, 0], ["Y", "1c", 0.5, 0.5, 0], ["Zn", "2e", 0, 0.5, 0.5]], "relaxed_in": "r²SCAN", "starting_structure": "a calculated one from the Alexandria database"}, "values": {"mean_charges_e": {"Ca": 1.3, "Y": 1.47, "Zn": -1.38}, "mean_basin_volumes_Å3": {"Ca": 14.6, "Y": 18.4, "Zn": 30.0}}, "ground_state": {"method": "r²SCAN", "program": "our DFT code", "energy_above_hull_meV_per_atom": 15, "magnetic_order": "none"}, "run_times": {"this_property": ["Our DFT code, r²SCAN single point with Bader charges (4 atoms, 2,106 k-points): 14 s on 4 vCPUs (AMD EPYC)."]}}